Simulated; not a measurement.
{"formula": "Lu2MoO6", "space_group": "I-42m", "property": "Pockels effect", "method": {"name": "r²SCAN perturbation theory for χ⁽²⁾, the Raman tensors, the Born charges and the vibrations at Γ, in a clamped cell at 0 K and at low optical frequency", "program": "The DFT code, with our own scripts for combining those by Veithen, Gonze and Ghosez's formula", "known_error": "In our tests on ten bulk crystals with gaps over 1.5 eV in r²SCAN, a main entry was typically 16% from the measured one and 0.6 to 1.3 times it, but three or four times off against films of AlN and GaN, and other entries were rougher."}, "notes": ["r is in Voigt's notation, with x, y and z along a, b and c. Symmetry gives the entries that aren't listed, and all change sign in the inverted crystal.", "Each largest value is over all polarisations of the light and directions of the field. The field's sense, which isn't given, is the one that makes r positive, and its parts' signs follow that.", "A field E changes the refractive index n by −n³rE/2.", "A direction in square brackets is a lattice vector's.", "The remaining notes are on the crystal's structure and ground state.", "In a wide-gap oxide of Ti, V, Nb, Ta, Mo or W, the gap in r²SCAN is typically 0 to 15% below the measured edge of absorption, by our tests."], "values": {"largest_r_pm_per_V": 0.63, "largest_n3r_pm_per_V": 5.12, "largest_n3r_over_the_permittivity_along_the_field_pm_per_V": 0.57, "of_the_largest_r": {"light_polarised": "along [110]", "field": "along c", "electrons_part_pm_per_V": -0.44, "ions_part_pm_per_V": 1.07, "clamped_permittivity_along_the_field": 9.03, "vibrations_that_give_most": [{"frequency_cm-1": 905, "part_pm_per_V": 0.54, "kinetic_energy": "80% on O and 20% on Mo"}, {"frequency_cm-1": 201, "part_pm_per_V": 0.53, "kinetic_energy": "37% on Mo, 32% on O and 31% on Lu"}, {"frequency_cm-1": 446, "part_pm_per_V": 0.27, "kinetic_energy": "95% on O"}]}, "r_pm_per_V": {"r63": 0.63, "r41": -0.11}, "electrons_parts_pm_per_V": {"r63": -0.44, "r41": -0.45}, "ions_parts_pm_per_V": {"r63": 1.07, "r41": 0.34}, "refractive_indices_for_light_polarised": {"across c": 2.008, "along c": 1.984}}, "structure": {"cell": {"a": 4.007, "c": 15.108}, "sites": [["Lu", "4e", 0, 0, 0.3144], ["Mo", "2a", 0, 0, 0], ["O", "4d", 0, 0.5, 0.25], ["O", "8i", 0.2458, 0.2458, 0.0718]], "relaxed_in": "r²SCAN", "starting_structure": "a calculated one from the Alexandria database"}, "ground_state": {"method": "r²SCAN", "program": "dft", "energy_above_hull_meV_per_atom": 63, "magnetic_order": "none"}, "notes_on_the_results": {"notes": ["The electrons' response keeps r²SCAN's own gap, which is about 3.7 eV on its k-mesh, though a mesh can miss the band edges. The cell is clamped, as above its acoustic resonances, so the part that a piezoelectric strain adds is left out.", "The product n³r is largest for about the same light and field as r.", "The ratio of n³r to the clamped permittivity along the field is largest for about the same light and field as r.", "The remaining notes are on the crystal's structure and ground state.", "The crystal lies 63 meV per atom above another structure of this formula, one from the Materials Project in space group C2/c."]}, "run_times": {"this_property": ["r²SCAN DFPT Raman tensors and χ⁽²⁾ with their ground state (9 atoms, 4×4×4 k-mesh, 5×5×5 k-mesh for the density and further k-points of its own for the field's response): 25 s on 16 vCPUs (AMD EPYC).", "r²SCAN DFPT Γ-point phonons, permittivity and Born charges with their ground state (9 atoms, 64 k-points, further k-points of its own for the field's response): 47 s on 4 vCPUs (AMD EPYC).", "Together these used 9.8 vCPU-minutes."]}}